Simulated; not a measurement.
{"series": "added H, on bare HfN(100)", "what_changes": "the coverage", "about": "These values are gathered from the members' own records, and the series may have further members that aren't given here. A pair of members is compared in the methods that have both. The methods disagree on it if two put it in opposite orders, each by more than any stated margin, and it's otherwise too close to tell if one is within that margin. Signs are counted likewise. A percentage is null where the mean size is within the margin. Agreement between methods doesn't show that they're right.", "quantities": [{"quantity": "the mean energy of 1/2 H₂(g) → H(surface), in eV", "methods_and_checks": ["r²SCAN+rVV10, on the lowest structures that a search on learned potentials and DFT's relaxations found. A mean or a change counts from the starting surface. RPBE and rev-vdW-DF2 are single points on the r²SCAN+rVV10 structures and lattice, and of those only rev-vdW-DF2 has dispersion. The cell keeps the untreated lattice, so a modified layer can be strained. Energies have no zero-point, thermal or spin–orbit terms, and none is a barrier. These values haven't been checked against measurements."], "members": [{"member": "1.2 per nm², or 1/8 for each (1×1) cell of the unreconstructed face", "note": "The added atoms lie on the surface, and break none of its back bonds.", "r²SCAN+rVV10": -0.6, "RPBE": -0.37, "rev-vdW-DF2": -0.39}, {"member": "2.5 per nm², or 1/4 for each (1×1) cell of the unreconstructed face", "note": "The added atoms lie on the surface, and break none of its back bonds.", "r²SCAN+rVV10": -0.57, "RPBE": -0.33, "rev-vdW-DF2": -0.37}, {"member": "4.9 per nm², or 1/2 for each (1×1) cell of the unreconstructed face", "note": "The added atoms lie on the surface, and break none of its back bonds. Its own record lists a doubt.", "r²SCAN+rVV10": -0.46, "RPBE": -0.21, "rev-vdW-DF2": -0.26}, {"member": "7.4 per nm², or 3/4 for each (1×1) cell of the unreconstructed face", "note": "Back bonds broken in the cell: 1. Added atoms that lie beneath a neighbour: 0. Its own record lists a doubt.", "r²SCAN+rVV10": -0.39, "RPBE": -0.14, "rev-vdW-DF2": -0.22}, {"member": "9.8 per nm², or 1 for each (1×1) cell of the unreconstructed face", "note": "Back bonds broken in the cell: 2. Added atoms that lie beneath a neighbour: 0. Its own record lists a doubt.", "r²SCAN+rVV10": -0.41, "RPBE": -0.17, "rev-vdW-DF2": -0.25}, {"member": "14.7 per nm², or 3/2 for each (1×1) cell of the unreconstructed face", "note": "Back bonds broken in the cell: 3. Added atoms that lie beneath a neighbour: 0. Its own record lists a doubt.", "r²SCAN+rVV10": -0.4, "RPBE": -0.17, "rev-vdW-DF2": -0.24}, {"member": "19.6 per nm², or 2 for each (1×1) cell of the unreconstructed face", "note": "Back bonds broken in the cell: 8. Added atoms that lie beneath a neighbour, other than H on N, O or a halogen: 2. New bonds among the surface's own atoms: 1 Hf–N. Its own record lists a doubt.", "r²SCAN+rVV10": -0.31, "RPBE": -0.09, "rev-vdW-DF2": -0.17}, {"member": "29.4 per nm², or 3 for each (1×1) cell of the unreconstructed face", "note": "Back bonds broken in the cell: 10. Added atoms that lie beneath a neighbour, other than H on N, O or a halogen: 4. Formed, and still on the surface: 2 NH₃ (2 bonded to an atom of the surface). Its own record lists a doubt.", "r²SCAN+rVV10": -0.24, "RPBE": -0.04, "rev-vdW-DF2": -0.14}], "agreement": {"margin": 0.03, "all methods": {"on_each_member's_sign": {"agree": 8, "disagree": 0}, "on_each_pair's_order": {"agree": 21, "disagree": 0, "too_close_to_tell": 7}}, "RPBE against r²SCAN+rVV10": {"on_each_member's_sign": {"agree": 8, "disagree": 0}, "on_each_pair's_order": {"agree": 24, "disagree": 0, "too_close_to_tell": 4}, "mean_difference": 0.232, "mean_absolute_difference_as_percent_of_the_mean_size": 55.0, "mean_absolute_difference_in_changes_between_members_as_percent_of_their_mean_size": 13.4}, "rev-vdW-DF2 against r²SCAN+rVV10": {"on_each_member's_sign": {"agree": 8, "disagree": 0}, "on_each_pair's_order": {"agree": 21, "disagree": 0, "too_close_to_tell": 7}, "mean_difference": 0.167, "mean_absolute_difference_as_percent_of_the_mean_size": 39.6, "mean_absolute_difference_in_changes_between_members_as_percent_of_their_mean_size": 29.7}}}, {"quantity": "the change of the work function, in eV", "methods_and_checks": [{"for": ["1.2 per nm², or 1/8 for each (1×1) cell of the unreconstructed face", "2.5 per nm², or 1/4 for each (1×1) cell of the unreconstructed face", "4.9 per nm², or 1/2 for each (1×1) cell of the unreconstructed face"], "about": "r²SCAN+rVV10, on the lowest structures that a search on learned potentials and DFT's relaxations found. A mean or a change counts from the starting surface. RPBE and rev-vdW-DF2 are single points on the r²SCAN+rVV10 structures and lattice, and of those only rev-vdW-DF2 has dispersion. The cell keeps the untreated lattice, so a modified layer can be strained. Energies have no zero-point, thermal or spin–orbit terms, and none is a barrier. These values haven't been checked against measurements."}, {"for": ["7.4 per nm², or 3/4 for each (1×1) cell of the unreconstructed face", "9.8 per nm², or 1 for each (1×1) cell of the unreconstructed face", "14.7 per nm², or 3/2 for each (1×1) cell of the unreconstructed face", "19.6 per nm², or 2 for each (1×1) cell of the unreconstructed face", "29.4 per nm², or 3 for each (1×1) cell of the unreconstructed face"], "about": "r²SCAN+rVV10, on the lowest structures that a search on learned potentials and DFT's relaxations found. A mean or a change counts from the starting surface. RPBE and rev-vdW-DF2 are single points on the r²SCAN+rVV10 structures and lattice, and of those only rev-vdW-DF2 has dispersion. The cell keeps the untreated lattice, so a modified layer can be strained. Energies have no zero-point, thermal or spin–orbit terms, and none is a barrier. These values haven't been checked against measurements. A rebuilt layer's shift of levels depends on the structure that its search ended in, which all the methods share. In 76 such layers a second search moved it by a mean 22% (0.24 eV) in r²SCAN+rVV10, and by up to 2 eV, with a change of sign. It moved 78 plain overlayers' shifts by a mean 4%, and seven of those by 0.05 to 0.5 eV."}], "members": [{"member": "1.2 per nm², or 1/8 for each (1×1) cell of the unreconstructed face", "r²SCAN+rVV10": 0.54, "RPBE": 0.63, "rev-vdW-DF2": 0.55}, {"member": "2.5 per nm², or 1/4 for each (1×1) cell of the unreconstructed face", "r²SCAN+rVV10": 1.28, "RPBE": 1.38, "rev-vdW-DF2": 1.23}, {"member": "4.9 per nm², or 1/2 for each (1×1) cell of the unreconstructed face", "note": "Its own record lists a doubt.", "r²SCAN+rVV10": 2.7, "RPBE": 2.82, "rev-vdW-DF2": 2.57}, {"member": "7.4 per nm², or 3/4 for each (1×1) cell of the unreconstructed face", "note": "Its own record lists a doubt.", "r²SCAN+rVV10": 1.89, "RPBE": 1.98, "rev-vdW-DF2": 1.77}, {"member": "9.8 per nm², or 1 for each (1×1) cell of the unreconstructed face", "note": "Its own record lists a doubt.", "r²SCAN+rVV10": 2.04, "RPBE": 2.12, "rev-vdW-DF2": 1.89}, {"member": "14.7 per nm², or 3/2 for each (1×1) cell of the unreconstructed face", "note": "Its own record lists a doubt.", "r²SCAN+rVV10": 2.81, "RPBE": 2.86, "rev-vdW-DF2": 2.6}, {"member": "19.6 per nm², or 2 for each (1×1) cell of the unreconstructed face", "note": "Its own record lists a doubt.", "r²SCAN+rVV10": 2.36, "RPBE": 2.44, "rev-vdW-DF2": 2.16}, {"member": "29.4 per nm², or 3 for each (1×1) cell of the unreconstructed face", "note": "Its own record lists a doubt.", "r²SCAN+rVV10": 1.01, "RPBE": 1.13, "rev-vdW-DF2": 0.84}], "agreement": {"margin": 0.03, "all methods": {"on_each_member's_sign": {"agree": 8, "disagree": 0}, "on_each_pair's_order": {"agree": 27, "disagree": 0, "too_close_to_tell": 1}}, "RPBE against r²SCAN+rVV10": {"on_each_member's_sign": {"agree": 8, "disagree": 0}, "on_each_pair's_order": {"agree": 28, "disagree": 0}, "mean_difference": 0.0912, "mean_absolute_difference_as_percent_of_the_mean_size": 5.0, "mean_absolute_difference_in_changes_between_members_as_percent_of_their_mean_size": 2.7}, "rev-vdW-DF2 against r²SCAN+rVV10": {"on_each_member's_sign": {"agree": 8, "disagree": 0}, "on_each_pair's_order": {"agree": 27, "disagree": 0, "too_close_to_tell": 1}, "mean_difference": -0.128, "mean_absolute_difference_as_percent_of_the_mean_size": 7.1, "mean_absolute_difference_in_changes_between_members_as_percent_of_their_mean_size": 8.9}}}, {"quantity": "the energy to take off HfH(g), in eV", "methods_and_checks": ["r²SCAN+rVV10. Each value is one local removal from the lowest structure that a search found, with ligands from within 5 Å. What stays behind was only relaxed, so a value is an upper bound, and can jump by several eV between members with the atom that was within reach and how well its hole heals. All the methods share those structures, so their agreement doesn't make such a jump a trend in etching. None has been checked against a measurement. RPBE and rev-vdW-DF2 are single points on the r²SCAN+rVV10 structures and lattice, and of those only rev-vdW-DF2 has dispersion. The cell keeps the untreated lattice, so a modified layer can be strained. Energies have no zero-point, thermal or spin–orbit terms, and none is a barrier."], "members": [{"member": "1.2 per nm², or 1/8 for each (1×1) cell of the unreconstructed face", "note": "Bonds cut: 5 Hf–N. It had 1 of its 1 ligand already.", "r²SCAN+rVV10": 8.77, "RPBE": 7.5, "rev-vdW-DF2": 8.66}, {"member": "2.5 per nm², or 1/4 for each (1×1) cell of the unreconstructed face", "note": "Bonds cut: 5 Hf–N. It had 1 of its 1 ligand already.", "r²SCAN+rVV10": 8.63, "RPBE": 7.37, "rev-vdW-DF2": 8.56}, {"member": "4.9 per nm², or 1/2 for each (1×1) cell of the unreconstructed face", "note": "Bonds cut: 5 Hf–N. It had 1 of its 1 ligand already. Its own record lists a doubt.", "r²SCAN+rVV10": 8.4, "RPBE": 7.02, "rev-vdW-DF2": 8.33}, {"member": "7.4 per nm², or 3/4 for each (1×1) cell of the unreconstructed face", "note": "Bonds cut: 5 Hf–N and 1 Hf–H. It had 1 of its 1 ligand already. Its own record lists a doubt.", "r²SCAN+rVV10": 7.96, "RPBE": 6.47, "rev-vdW-DF2": 7.96}], "agreement": {"margin": 0.03, "all methods": {"on_each_member's_sign": {"agree": 4, "disagree": 0}, "on_each_pair's_order": {"agree": 6, "disagree": 0}}, "RPBE against r²SCAN+rVV10": {"on_each_member's_sign": {"agree": 4, "disagree": 0}, "on_each_pair's_order": {"agree": 6, "disagree": 0}, "mean_difference": -1.35, "mean_absolute_difference_as_percent_of_the_mean_size": 16.0, "mean_absolute_difference_in_changes_between_members_as_percent_of_their_mean_size": 30.1}, "rev-vdW-DF2 against r²SCAN+rVV10": {"on_each_member's_sign": {"agree": 4, "disagree": 0}, "on_each_pair's_order": {"agree": 6, "disagree": 0}, "mean_difference": -0.0625, "mean_absolute_difference_as_percent_of_the_mean_size": 0.7, "mean_absolute_difference_in_changes_between_members_as_percent_of_their_mean_size": 12.4}}}, {"quantity": "the energy to take off NH₃(g), in eV", "methods_and_checks": ["r²SCAN+rVV10. Each value is one local removal from the lowest structure that a search found, with ligands from within 5 Å. What stays behind was only relaxed, so a value is an upper bound, and can jump by several eV between members with the atom that was within reach and how well its hole heals. All the methods share those structures, so their agreement doesn't make such a jump a trend in etching. None has been checked against a measurement. RPBE and rev-vdW-DF2 are single points on the r²SCAN+rVV10 structures and lattice, and of those only rev-vdW-DF2 has dispersion. The cell keeps the untreated lattice, so a modified layer can be strained. Energies have no zero-point, thermal or spin–orbit terms, and none is a barrier."], "members": [{"member": "7.4 per nm², or 3/4 for each (1×1) cell of the unreconstructed face", "note": "Bonds cut: 5 Hf–N and 6 Hf–H. It had none of its 3 ligands, and took 3 from other atoms. Its own record lists a doubt.", "r²SCAN+rVV10": 3.61, "RPBE": 2.1, "rev-vdW-DF2": 3.23}, {"member": "9.8 per nm², or 1 for each (1×1) cell of the unreconstructed face", "note": "Bonds cut: 5 Hf–N and 6 Hf–H. It had none of its 3 ligands, and took 3 from other atoms. Its own record lists a doubt.", "r²SCAN+rVV10": 4.08, "RPBE": 2.5, "rev-vdW-DF2": 3.57}, {"member": "14.7 per nm², or 3/2 for each (1×1) cell of the unreconstructed face", "note": "Bonds cut: 5 Hf–N and 6 Hf–H. It had none of its 3 ligands, and took 3 from other atoms. Its own record lists a doubt.", "r²SCAN+rVV10": 4.21, "RPBE": 2.9, "rev-vdW-DF2": 3.55}, {"member": "19.6 per nm², or 2 for each (1×1) cell of the unreconstructed face", "note": "Bonds cut: 2 Hf–N and 2 Hf–H. It had 2 of its 3 ligands, and took 1 from other atoms. Its own record lists a doubt.", "r²SCAN+rVV10": 2.35, "RPBE": 1.5, "rev-vdW-DF2": 1.97}, {"member": "29.4 per nm², or 3 for each (1×1) cell of the unreconstructed face", "note": "Bonds cut: 1 Hf–N. It had 3 of its 3 ligands already. Its own record lists a doubt.", "r²SCAN+rVV10": 1.47, "RPBE": 0.69, "rev-vdW-DF2": 1.35}], "agreement": {"margin": 0.03, "all methods": {"on_each_member's_sign": {"agree": 5, "disagree": 0}, "on_each_pair's_order": {"agree": 9, "disagree": 0, "too_close_to_tell": 1}}, "RPBE against r²SCAN+rVV10": {"on_each_member's_sign": {"agree": 5, "disagree": 0}, "on_each_pair's_order": {"agree": 10, "disagree": 0}, "mean_difference": -1.21, "mean_absolute_difference_as_percent_of_the_mean_size": 38.4, "mean_absolute_difference_in_changes_between_members_as_percent_of_their_mean_size": 31.3}, "rev-vdW-DF2 against r²SCAN+rVV10": {"on_each_member's_sign": {"agree": 5, "disagree": 0}, "on_each_pair's_order": {"agree": 9, "disagree": 0, "too_close_to_tell": 1}, "mean_difference": -0.41, "mean_absolute_difference_as_percent_of_the_mean_size": 13.0, "mean_absolute_difference_in_changes_between_members_as_percent_of_their_mean_size": 16.8}}}, {"quantity": "the energy to take off Hf(g), in eV", "methods_and_checks": ["r²SCAN+rVV10. Each value is one local removal from the lowest structure that a search found, with ligands from within 5 Å. What stays behind was only relaxed, so a value is an upper bound, and can jump by several eV between members with the atom that was within reach and how well its hole heals. All the methods share those structures, so their agreement doesn't make such a jump a trend in etching. None has been checked against a measurement. RPBE and rev-vdW-DF2 are single points on the r²SCAN+rVV10 structures and lattice, and of those only rev-vdW-DF2 has dispersion. The cell keeps the untreated lattice, so a modified layer can be strained. Energies have no zero-point, thermal or spin–orbit terms, and none is a barrier."], "members": [{"member": "9.8 per nm², or 1 for each (1×1) cell of the unreconstructed face", "note": "Bonds cut: 5 Hf–N and 2 Hf–H. Its own record lists a doubt.", "r²SCAN+rVV10": 10.5, "RPBE": 9.0, "rev-vdW-DF2": 10.55}, {"member": "14.7 per nm², or 3/2 for each (1×1) cell of the unreconstructed face", "note": "Bonds cut: 5 Hf–N and 1 Hf–H. Its own record lists a doubt.", "r²SCAN+rVV10": 9.79, "RPBE": 8.11, "rev-vdW-DF2": 9.6}, {"member": "19.6 per nm², or 2 for each (1×1) cell of the unreconstructed face", "note": "Bonds cut: 5 Hf–N and 3 Hf–H. Its own record lists a doubt.", "r²SCAN+rVV10": 10.61, "RPBE": 8.83, "rev-vdW-DF2": 10.39}, {"member": "29.4 per nm², or 3 for each (1×1) cell of the unreconstructed face", "note": "Bonds cut: 5 Hf–N and 3 Hf–H. Its own record lists a doubt.", "r²SCAN+rVV10": 10.59, "RPBE": 8.61, "rev-vdW-DF2": 10.65}], "agreement": {"margin": 0.03, "all methods": {"on_each_member's_sign": {"agree": 4, "disagree": 0}, "on_each_pair's_order": {"agree": 3, "disagree": 3}}, "RPBE against r²SCAN+rVV10": {"on_each_member's_sign": {"agree": 4, "disagree": 0}, "on_each_pair's_order": {"agree": 3, "disagree": 2, "too_close_to_tell": 1}, "mean_difference": -1.73, "mean_absolute_difference_as_percent_of_the_mean_size": 16.7, "mean_absolute_difference_in_changes_between_members_as_percent_of_their_mean_size": 60.4}, "rev-vdW-DF2 against r²SCAN+rVV10": {"on_each_member's_sign": {"agree": 4, "disagree": 0}, "on_each_pair's_order": {"agree": 4, "disagree": 1, "too_close_to_tell": 1}, "mean_difference": -0.075, "mean_absolute_difference_as_percent_of_the_mean_size": 1.3, "mean_absolute_difference_in_changes_between_members_as_percent_of_their_mean_size": 42.4}}}]}